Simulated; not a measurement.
{"formula": "Rb2NpF8", "space_group": "I4/mmm", "property": "Bader charges", "method": {"name": "r²SCAN+U (U = 1 eV on Np), with Bader's analysis of the density", "program": "our DFT code", "known_error": "In our tests on over 100 crystals, our DFT code's and VASP's mean charges of an element differed by 0.01 e in the median, and by about 0.3 e at most, in perchlorates, where our DFT code's match a calculation with all the electrons."}, "notes": ["A Bader charge is not an oxidation state: in a salt it's usually smaller, and in an alloy it also counts how the atoms share the space.", "Our own script averages the atoms' charges, and gives any maximum of the density on a bond between two like atoms of a non-metal or metalloid to those atoms.", "The values leave out spin–orbit coupling.", "The remaining notes are on the crystal's structure and ground state.", "The ground state's moments on neptunium are the spins alone, without the orbital moments that spin–orbit coupling brings. The real moments on neptunium, and their order, may be quite different, or they may vanish.", "With spin–orbit coupling a gap in r²SCAN+U is usually too narrow, so it needn't be nearer the real one than the gap without.", "r²SCAN+U can choose the wrong magnetic order, or give one to a crystal that really has none."], "caution": "The crystal's structure or ground state is in some doubt; see the notes after the results.", "values": {"mean_charges_e": {"Rb": 0.94, "Np": 3.21, "F": -0.64}, "mean_basin_volumes_Å3": {"Rb": 25.9, "Np": 13.2, "F": 15.5}}, "structure": {"cell": {"a": 6.646, "c": 10.94}, "sites": [["Rb", "4d", 0, 0.5, 0.25], ["Np", "2a", 0, 0, 0], ["F", "16m", 0.184, 0.184, 0.1115]], "relaxed_in": "r²SCAN+U (U = 1 eV on Np)", "starting_structure": "a calculated one, made by putting other elements into a structure from the Materials Project or the Crystallography Open Database and relaxing it with the learned potential PET-OMat"}, "ground_state": {"method": "r²SCAN+U", "program": "our DFT code", "energy_above_hull_meV_per_atom": 0, "magnetic_order": "ferromagnetic", "kind_of_order_is_decided_in_this_method": false}, "notes_on_the_results": {"notes": ["The basins leave out 22% of the cell, where the density is under 0.001 electrons per bohr³.", "The remaining notes are on the crystal's structure and ground state.", "The magnetic order is undecided, since the lowest states are too close to rank with confidence.", "The gap depends on the order: in r²SCAN+U and on the same k-points, another state, with opposed spins and no net moment, has a gap that is 0.09 eV wider."]}, "run_times": {"this_property": ["Our DFT code, r²SCAN+U single point with Bader charges (11 atoms, 200 k-points, spin-polarised): 65 s on 4 vCPUs (Intel Xeon)."]}}